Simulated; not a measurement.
{"formula": "PdSnTe4", "space_group": "P2/m", "property": "plasma frequency and Fermi velocity", "method": {"name": "r²SCAN+rVV10", "program": "The DFT code and BoltzTraP2 26.3.1", "known_error": "In our tests on 28 metals, its plasma frequencies missed the measured ones by 13% in the median and were mostly too high, most of all in the magnets Fe and FeSn, at 1.7 and 2.6 times the measured."}, "notes": ["BoltzTraP2 interpolated the bands from 2507 irreducible k-points. The sums over the Fermi surface are at 300 K, without spin–orbit coupling. The plasma frequency is Drude's, unscreened. All electrons are taken to have one mean free path λ, which isn't calculated. Correlations that make electrons heavier are left out."], "structure": {"cell": {"a": 5.469, "b": 4.167, "c": 7.209, "beta": 89.47}, "sites": [["Pd", "1a", 0, 0, 0], ["Sn", "1f", 0, 0.5, 0.5], ["Te", "2m", 0.2979, 0, 0.6892], ["Te", "2n", 0.2654, 0.5, 0.1424]], "relaxed_in": "r²SCAN+rVV10", "starting_structure": "a calculated one from the Alexandria database"}, "values": {"plasma_frequency_eV": 4.5, "rms_fermi_velocity_1e5_m_per_s": 7.2, "resistivity_times_mean_free_path_1e-16_ohm_m2": 18.2, "lowest_plasma_frequency_eV": 4.15, "highest_plasma_frequency_eV": 5.11, "resistivity_times_mean_free_path_along_best_axis_1e-16_ohm_m2": 14.2, "resistivity_times_mean_free_path_along_worst_axis_1e-16_ohm_m2": 21.7}, "ground_state": {"method": "r²SCAN+rVV10", "program": "dft", "energy_above_hull_meV_per_atom": 23, "magnetic_order": "none"}, "notes_on_the_results": {"notes": ["The plasma frequency is 5.11 eV at 19° from the normal to the bc plane, 4.19 along b and 4.15 at 19° from c, with a root mean square of 4.50. On their own k-mesh, these sums have 0.41 states per eV and atom at the Fermi level.", "The resistivity times λ is 14.2 × 10⁻¹⁶ Ω m² at 24° from the normal to the bc plane, 20.8 at 13° from [101] and 21.7 along b, with a harmonic mean of 18.2."]}, "run_times": {"this_property": ["r²SCAN+rVV10 single point with band energies, 8 runs (6 atoms, 280 k-points): from 8 s (bands at 126 k-points) to 25 s (bands at 1,254 k-points) on 16 vCPUs (AMD EPYC), summing to 2.1 min.", "BoltzTraP2, band interpolation and Boltzmann transport, 4 runs (6 atoms, 5 bands): from 6 s (126 irreducible k-points) to 37 s (2,507 irreducible k-points) on 4 vCPUs (Intel Xeon), summing to 58 s.", "Together these used 37 vCPU-minutes."]}}